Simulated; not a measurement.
{"defect": "a vacancy of O", "passivant": "H", "place": "5.0 Å into the amorphous SiO₂ from interface 1, the Si face, (0001), of 4H-SiC under SiO₂", "stack": "SiO₂ on the polar faces of 4H-SiC", "series": ["the passivants of one O vacancy (at O221, a vacancy of O) in a stack of SiO₂ on the polar faces of 4H-SiC, by the passivant", "H at the O vacancy of amorphous SiO₂ in a stack of SiO₂ on the polar faces of 4H-SiC, by its depth at interface 1, the Si face, (0001), of 4H-SiC under SiO₂"], "model": "The clean cell has 282 atoms and is 11.1 × 11.1 Å in the plane. It repeats 15 Å of 4H-SiC and 11 Å of amorphous SiO₂, with no vacuum. In the plane the 4H-SiC has r²SCAN's lattice constant (a = 3.078 Å). The film is one small, fully bonded network of about 2.2 g/cm³, which stands in for the glass. Interface 1 has 11 Si–O bonds to the film, with one C adatom on three Si. Interface 2 has eight C–Si and three C–O bonds to the film. The cell is one of 48 networks that were annealed by switching bonds under a model of springs, with eight H atoms on chosen sorts of site. The learned potential PET-MAD relaxed the lowest, and r²SCAN chose among eight for a low energy, a clean gap, a small field in the channel and a usual density. The cell was aged until 47 anneals and pushes with PET-MAD proposed nothing that r²SCAN put 0.01 eV lower. r²SCAN then relaxed its atoms and its period. A real interface has many local structures, and this is only one.", "method": "Plane-wave PAW DFT in our DFT code, with waves that fade out about a cutoff of 510 eV and end at 561, the one k-point (¼, ¼, ¼) and 0.01 eV of Gaussian smearing. The meta-GGA r²SCAN and the screened hybrid HSE06 each relaxed all the atoms, at a fixed lattice. The learned potential PET-MAD, which knows no charge, relaxed 48 starts of the bare defect and 46 with the passivant, and proposed their forms. Rough neutral single points, and then the relaxed states' orbitals, suggested which charges could be stable with the Fermi level between about -1.6 and 4.7 eV on HSE06's scale below. No charge past ±4 was tried, nor past ±2 in a cell that differs from the clean one only by an O atom or an added H. r²SCAN relaxed the likeliest forms, and any that were built by rule, with the charge +2, +1 or 0 when bare and +3, +2, +1, 0 or −1 with the passivant. In each charge that the bare defect or the passivated one held, it also relaxed any new form among the lowest two that another learned potential found from those forms and 32 or more distortions. For the bare and the passivated defect that search had two rounds, whose starts and forms are counted together, repeats included. The second had more and other distortions, and handed up to twice as many forms to r²SCAN. HSE06 relaxed the lowest of them, and further starts. Each charge's lowest state was then solved again with a free spin and a search for lower electronic states. A charge counts only if it stays at the defect, and its periodic images are removed by this study's own solution of Komsa and Pasquarello's model for layered dielectrics. The single points are only of the charges that HSE06 holds. So small a cell can't show a shallow level. A layer's band edges are calculated apart, in the same functional on a k-mesh, and lined up by the potential at its inner atoms. They are the bulk material's, and lack a thin layer's confinement, though a monolayer's are those of the lone sheet. A crystal's have r²SCAN's shift from spin–orbit coupling, which nothing else has, and a glass's lie in the tails of its bands. No energy has vibrations or temperature.", "known_errors": "Against 10 measured activation energies of H₂'s reaction with dangling bonds and of the H's loss, with zero-point terms, HSE06 was 0.35 eV off on average (16% of their size). That missed our marks, but beat predicting no change between like cases. The others' mean misses were: HISS 0.36 eV (17%), r²SCAN 0.39 eV (18%). At the Si and Ge of a channel, its barriers counted from H₂ in the gas were on average 0.33 eV too low (21%), and its energies to free an H atom 0.48 eV too high (18%). Some of the measured barriers count from H₂ dissolved in the oxide, which could move that first error by 0.1 eV (6%) either way. Those are all in Si, SiGe, SiC or SiO₂, and no other material's, passivant's or step's energy was checked. r²SCAN's anharmonic X–H stretches were on average 2.6% from 12 measured ones, some of them on free surfaces. That failed our check, as it did no better between like cases than predicting no change. Against 10 measured levels of dangling bonds at Si and SiC under SiO₂, HSE06 was 0.58 eV off on average (28% of the gap). That failed our check, as it did no better between like cases than predicting no change. On Si its +1/0 levels were on average 0.31 eV too low (28%), and its 0/−1 levels 0.13 eV too high (12%). On SiC those of a C adatom over a second-layer C, which may not be the measured centre, were 2.01 eV too high (62%). On the hollow site, which was tried afterwards, its +1/0 level was 0.43 eV too low (13%), and its 0/−1 level 0.92 eV too high (28%). Against 46 measured levels of main-group defects in bulk crystals, placed in the middle of such stacks' channels, HSE06 gave a value for 43, and was 0.13 eV off on average (7% of the gap). That missed our marks, but beat predicting no change between like cases. Against 24 measured levels of transition metals placed likewise, HSE06 was 0.18 eV off on average (13% of the gap). That passed our check. Against 9 measured levels in insulators, which are less surely assigned, HSE06 gave a value for 7, and was 0.54 eV off on average (8% of the insulator's calculated gap), mostly too low. That missed our marks, but beat predicting no change between like cases. Against 36 measured valence offsets at insulators, HSE06 was 0.73 eV off on average (36% of their size), mostly too low. That missed our marks, but beat predicting no change between like cases. HSE06's isotropic hyperfine couplings were a median of 22% from 9 measured ones. That missed our marks, but beat predicting no change between like cases. This stack's HSE06 barrier for holes from 4H-SiC into amorphous SiO₂, at its (0001) face, is 0.64 eV (23%) under the median of 4 laboratories' measurements, which span 1.1 eV. This stack's HSE06 barrier for electrons from the valence edge of 4H-SiC into amorphous SiO₂, at its (0001) face, is 0.72 eV (12%) under one laboratory's measurement. A 4×4 k-mesh moved r²SCAN's formation energies of seven defects by up to 0.03 eV (about 1%) in a stack on Si that is 12 Å wide, and a Si vacancy's by 0.18 eV (about 5%) in one of 11 Å. The search for forms had one round unless the method says two, and it can miss a lower one, above all in a glass. After one round, a harder search put some charge over 0.1 eV lower in r²SCAN in 18 of 70 random defects, by 0.55 eV on average (19% of those formation energies) and up to 1.3. After two, a third round did so in 8 of 50 others, by 0.47 eV on average (23% of those formation energies) and up to 1.0. A state with fewer than two unpaired electrons had our DFT code's light search for lower electronic states, and its standard one lowered none of 180 such states. In 139 defects, VASP's r²SCAN levels on the same structures differed by 0.02 eV on average (0.8% of the first layer's HSE06 gap). In 73 cases drawn at random, a wider search from another seed found a passivated form over 0.1 eV lower in r²SCAN for 21, by up to 3.44 eV (74% of its binding energy). In 69 cases, VASP's r²SCAN binding energy on the same structures differed by 0.03 eV on average (0.5%).", "notes": ["In HSE06's charge +3 the passivant has left the vacancy's neighbours, and bonds only to O251. That charge's energies and levels are those of the open vacancy with the passivant beside it.", "In HSE06's charge +2 the passivant has left the vacancy's neighbours, and bonds only to O251. That charge's energies and levels are those of the open vacancy with the passivant beside it.", "The lone interstitial: In HSE06's charge +1 it brings the new bond O270–H283. In HSE06's charge −1 it brings the new bond Si202–H283.", "At a level outside the gap of 4H-SiC, one of the two charges would in time give its carrier to those bands. It stays at the defect here, since this thin cell's gap is wider or its own atoms hold it.", "Bare: The defect may have further levels in its own layer's wider gap, since a charge whose orbital lies in the bands of 4H-SiC can't be kept on it here.", "With the passivant: The defect may have further levels in its own layer's wider gap, since a charge whose orbital lies in the bands of 4H-SiC can't be kept on it here.", "With the passivant: In charge +3 it lies 4.4 Å into the amorphous SiO₂ from interface 2, the C face, (000-1), of 4H-SiC under SiO₂.", "With the passivant: In charge +2 it lies 4.4 Å into the amorphous SiO₂ from interface 2, the C face, (000-1), of 4H-SiC under SiO₂."], "conventions": "Edges, levels and orbitals count from each functional's own valence edge of 4H-SiC, where that layer comes nearest to the bare defect, though a lone interstitial inside that layer counts from the edge at its own place. A built-in field makes that edge vary with depth, which moves any energy that changes the charge. A binding energy is what it takes to remove the passivant, and a reaction energy is negative where passivation gives energy off. An energy at an edge or at mid-gap has the Fermi level there in 4H-SiC, and each defect in its lowest held charge. Atoms keep their numbers in the clean stack, added ones follow those, and z runs across the layers. Each near atom is at its periodic image nearest the defect, so a bond may cross the cell's edge. An IAO charge is an atom's charge in our DFT code's intrinsic atomic orbitals.", "band_edges_eV": {"HSE06": {"4H-SiC": {"valence": 0.0, "conduction": 3.13}, "amorphous SiO₂": {"valence": -2.37, "conduction": 5.11}}, "HISS": {"4H-SiC": {"valence": 0.0, "conduction": 3.67}, "amorphous SiO₂": {"valence": -2.71, "conduction": 5.83}}, "TASK": {"4H-SiC": {"valence": 0.0, "conduction": 2.96}, "amorphous SiO₂": {"valence": -2.18, "conduction": 6.31}}, "r²SCAN": {"4H-SiC": {"valence": 0.0, "conduction": 2.6}, "amorphous SiO₂": {"valence": -1.93, "conduction": 4.43}}, "G₀W₀ from HSE06, in the bulk crystal, on HSE06's scale, with no like correction to the defect's levels": {"known_error": "G₀W₀'s edges aren't shown to be better than the hybrids'. It has no vertex terms or vibrations, its gap of Si is 1.41 eV, or 26% over the 1.12 measured at room temperature, and a start from r²SCAN made seven crystals' gaps 6 to 15% narrower.", "4H-SiC": {"valence": -0.68, "conduction": 3.01}}}, "binding_energy_eV": {"against a free H atom": {"with both in charge +1": {"HSE06": 4.21, "HISS": 4.3, "r²SCAN": 4.22}, "with both in charge 0": {"HSE06": 1.85, "HISS": 2.09, "r²SCAN": 2.0}, "at the valence edge": {"HSE06": 3.59, "HISS": 3.26, "r²SCAN": 3.28}, "at mid-gap": {"HSE06": 2.02, "HISS": 2.2, "r²SCAN": 2.0}, "at the conduction edge": {"HSE06": 1.85, "HISS": 2.09, "r²SCAN": 2.0}}, "against interstitial H, as found at one place 4.1 Å into the amorphous SiO₂": {"at the valence edge, where HSE06 gives that the charge +1": {"HSE06": 0.82, "r²SCAN": 0.92}, "at mid-gap, where HSE06 gives that the charge +1": {"HSE06": 0.82, "r²SCAN": 0.94}, "at the conduction edge, where HSE06 gives that the charge −1": {"HSE06": 0.71, "r²SCAN": 0.81}}}, "reaction_energy_at_mid-gap_eV": {"exchanging atoms with H₂ molecules": {"HSE06": 0.24, "HISS": 0.06, "r²SCAN": 0.34}}, "effect on the gap of 4H-SiC": {"bare, it is neutral across the gap; with the passivant, it has a deep level in the gap": ["HSE06", "TASK", "r²SCAN"], "bare, it has a deep level in the gap; with the passivant, it has a deep level in the gap": ["HISS"]}, "lowest_held_charges_as_the_Fermi_level_rises_through_that_gap": {"bare": {"HSE06": ["0"], "HISS": ["+2", "0"], "TASK": ["0"], "r²SCAN": ["0"]}, "passivated": {"HSE06": ["+1", "0"], "HISS": ["+1", "0"], "TASK": ["+1", "0", "−1"], "r²SCAN": ["+1", "0"]}}, "charge_transition_levels_eV": {"bare": {"+2/+1, which are never the lowest together in HSE06": {"HSE06": 0.58, "HISS": 1.04, "TASK": -0.63, "r²SCAN": 0.03}, "+2/0": {"HSE06": -0.02, "HISS": 0.39, "TASK": -0.85, "r²SCAN": -0.46}, "+1/0, which are never the lowest together in HSE06": {"HSE06": -0.62, "HISS": -0.25, "TASK": -1.08, "r²SCAN": -0.94}}, "passivated": {"+3/+2, which are never the lowest together in HSE06": {"HSE06": 0.3, "HISS": 0.61, "TASK": -0.05, "r²SCAN": -0.22}, "+3/+1": {"HSE06": -0.83, "HISS": -0.52, "TASK": -1.87, "r²SCAN": -1.31}, "+2/+1, which are never the lowest together in HSE06": {"HSE06": -1.95, "HISS": -1.66, "TASK": -3.69, "r²SCAN": -2.4}, "+1/0": {"HSE06": 1.74, "HISS": 1.95, "TASK": 1.64, "r²SCAN": 1.28}, "0/−1": {"HSE06": 3.2, "HISS": 3.83, "TASK": 2.78, "r²SCAN": 2.78}}}, "agreement_of_the_functionals": {"spread_of_the_binding_energy_at_mid-gap": "0.20 eV, or 10% of HSE06's binding energy", "all_give_the_reaction_with_the_elements_one_sign": true}, "bare_at_mid-gap_in_HSE06": [{"charge": "0", "net_spin_moment_mu_B": 0, "atoms": [{"atom": "Si217", "bonds_angstrom": {"O236": 1.648, "O239": 1.658, "O267": 1.668, "Si202": 2.594}, "bond_angles_degrees": [97.0, 99.4, 106.0, 115.8, 116.6, 122.7], "iao_charge": 1.39, "iao_charge_in_the_clean_stack": 1.85}, {"atom": "Si202", "bonds_angstrom": {"O268": 1.623, "O243": 1.641, "O265": 1.645, "Si217": 2.594}, "bond_angles_degrees": [102.7, 104.2, 104.4, 108.3, 116.6, 119.3], "iao_charge": 1.43, "iao_charge_in_the_clean_stack": 1.87}], "distances_across_the_defect_angstrom": {"Si217–Si202": 2.59}, "new_bonds_angstrom": {"Si202–Si217": 2.59}, "largest_move_of_a_host_atom_angstrom": {"within 5 Å": 0.36, "beyond": 0.17}, "localised_orbitals": [{"eV": -1.72, "spin": "both", "filling": 1.0, "share_on_the_near_atoms": 0.61, "largest_shares": {"Si217": 0.17, "Si202": 0.16, "O268": 0.05, "O239": 0.05}}], "included_correction_for_periodic_images_eV": 0.0}], "passivated_in_HSE06": [{"charge": "+3", "net_spin_moment_mu_B": 0, "atoms": [{"atom": "H283", "bonds_angstrom": {"O251": 0.977}, "iao_charge": 0.43}, {"atom": "Si217", "bonds_angstrom": {"O236": 1.577, "O267": 1.601, "O239": 1.63, "O232": 1.859}, "bond_angles_degrees": [100.6, 106.3, 108.0, 109.4, 114.1, 118.3], "iao_charge": 1.81, "iao_charge_in_the_clean_stack": 1.85}, {"atom": "Si202", "bonds_angstrom": {"O268": 1.537, "O265": 1.541, "O243": 1.575}, "bond_angles_degrees": [116.4, 118.2, 125.3], "iao_charge": 1.93, "iao_charge_in_the_clean_stack": 1.87}], "distances_across_the_defect_angstrom": {"Si217–Si202": 5.16}, "new_bonds_angstrom": {"Si217–O232": 1.86, "O251–H283": 0.98}, "largest_move_of_a_host_atom_angstrom": {"within 5 Å": 1.39, "beyond": 0.5}, "localised_orbitals": [{"eV": 1.98, "spin": "both", "filling": 0.0, "share_on_the_near_atoms": 0.85, "largest_shares": {"Si202": 0.43, "O265": 0.12, "O268": 0.11, "O243": 0.11}}, {"eV": 2.79, "spin": "both", "filling": 0.0, "share_on_the_near_atoms": 0.84, "largest_shares": {"Si202": 0.47, "O265": 0.11, "O268": 0.11, "O243": 0.1}}], "included_correction_for_periodic_images_eV": 1.31}, {"charge": "+2", "net_spin_moment_mu_B": 1, "atoms": [{"atom": "H283", "bonds_angstrom": {"O251": 1.0}, "iao_charge": 0.43}, {"atom": "Si217", "bonds_angstrom": {"O236": 1.578, "O267": 1.602, "O239": 1.622, "O232": 1.871}, "bond_angles_degrees": [100.4, 105.4, 109.1, 109.1, 113.5, 119.1], "iao_charge": 1.82, "iao_charge_in_the_clean_stack": 1.85}, {"atom": "Si202", "bonds_angstrom": {"O268": 1.615, "O265": 1.619, "O243": 1.676}, "bond_angles_degrees": [105.2, 105.8, 113.4], "iao_charge": 1.39, "iao_charge_in_the_clean_stack": 1.87}], "distances_across_the_defect_angstrom": {"Si217–Si202": 5.71}, "new_bonds_angstrom": {"Si217–O232": 1.87, "O251–H283": 1.0}, "largest_move_of_a_host_atom_angstrom": {"within 5 Å": 1.39, "beyond": 0.5}, "hirshfeld_spins": {"Si202": 0.65}, "hyperfine_couplings_MHz": [{"atom": "Si202", "isotope": "Si-29", "isotropic": -1145.6, "principal_values": [-1262.5, -1087.4, -1086.8]}, {"atom": "O265", "isotope": "O-17", "isotropic": -58.1, "principal_values": [-82.9, -46.3, -45.2]}, {"atom": "O268", "isotope": "O-17", "isotropic": -56.3, "principal_values": [-81.3, -44.4, -43.1]}, {"atom": "O243", "isotope": "O-17", "isotropic": -49.5, "principal_values": [-69.9, -39.6, -39.1]}], "localised_orbitals": [{"eV": -0.6, "spin": "up", "filling": 1.0, "share_on_the_near_atoms": 0.9, "largest_shares": {"Si202": 0.59, "O268": 0.1, "O265": 0.1}}, {"eV": 2.74, "spin": "down", "filling": 0.0, "share_on_the_near_atoms": 0.83, "largest_shares": {"Si202": 0.54, "O265": 0.08, "O268": 0.08}}], "included_correction_for_periodic_images_eV": 0.49}, {"charge": "+1", "net_spin_moment_mu_B": 0, "atoms": [{"atom": "H283", "bonds_angstrom": {"Si217": 1.678, "Si202": 1.755}, "bond_angles_degrees": [163.5], "iao_charge": -0.27}, {"atom": "Si217", "bonds_angstrom": {"O236": 1.587, "O267": 1.607, "O239": 1.609, "H283": 1.678}, "bond_angles_degrees": [96.0, 102.1, 108.1, 112.6, 113.6, 123.0], "iao_charge": 1.76, "iao_charge_in_the_clean_stack": 1.85}, {"atom": "Si202", "bonds_angstrom": {"O268": 1.571, "O265": 1.577, "O243": 1.582, "H283": 1.755}, "bond_angles_degrees": [100.4, 100.5, 108.4, 111.9, 115.1, 117.8], "iao_charge": 1.81, "iao_charge_in_the_clean_stack": 1.87}], "distances_across_the_defect_angstrom": {"Si217–Si202": 3.4}, "new_bonds_angstrom": {"Si202–H283": 1.76, "Si217–H283": 1.68}, "largest_move_of_a_host_atom_angstrom": {"within 5 Å": 0.14, "beyond": 0.04}, "localised_orbitals": [{"eV": 2.5, "spin": "both", "filling": 0.0, "share_on_the_near_atoms": 0.95, "largest_shares": {"H283": 0.27, "Si202": 0.21, "Si217": 0.18, "O265": 0.06}}], "included_correction_for_periodic_images_eV": 0.19, "near_atoms_angstrom": {"H283": [-0.02, 0.1, 0.16], "Si217": [1.43, 0.4, -0.64], "Si202": [-1.22, -0.25, 1.4], "O267": [0.99, 1.53, -1.7], "O239": [2.29, 0.73, 0.68], "O268": [-2.09, -1.31, 0.65], "O236": [1.95, -0.86, -1.44], "O243": [-0.3, -0.91, 2.51], "O265": [-1.96, 1.1, 1.76], "O229": [-2.51, -0.97, -1.86], "Si207": [-2.87, -1.94, -0.63], "O190": [-1.69, 2.68, -1.58], "Si219": [0.91, 1.7, -3.33], "Si208": [0.09, -2.31, 3.26], "H191": [-1.31, 2.89, -2.45], "O225": [0.5, 0.27, -3.99], "O231": [0.92, -3.23, 2.23], "Si197": [3.88, 0.84, 1.17], "Si220": [2.95, -1.72, -2.44]}}, {"charge": "0", "net_spin_moment_mu_B": 1, "atoms": [{"atom": "H283", "bonds_angstrom": {"Si217": 1.456}, "iao_charge": -0.16}, {"atom": "Si217", "bonds_angstrom": {"H283": 1.456, "O236": 1.614, "O239": 1.642, "O267": 1.648}, "bond_angles_degrees": [104.2, 106.8, 108.6, 109.4, 111.7, 116.2], "iao_charge": 1.59, "iao_charge_in_the_clean_stack": 1.85}, {"atom": "Si202", "bonds_angstrom": {"O268": 1.616, "O265": 1.624, "O243": 1.642}, "bond_angles_degrees": [103.7, 110.7, 110.9], "iao_charge": 1.39, "iao_charge_in_the_clean_stack": 1.87}], "distances_across_the_defect_angstrom": {"Si217–Si202": 4.48}, "new_bonds_angstrom": {"Si217–H283": 1.46}, "largest_move_of_a_host_atom_angstrom": {"within 5 Å": 1.24, "beyond": 0.19}, "hirshfeld_spins": {"Si202": 0.64}, "hyperfine_couplings_MHz": [{"atom": "Si202", "isotope": "Si-29", "isotropic": -1116.4, "principal_values": [-1231.7, -1058.9, -1058.6]}, {"atom": "O268", "isotope": "O-17", "isotropic": -64.8, "principal_values": [-86.4, -54.5, -53.3]}, {"atom": "O265", "isotope": "O-17", "isotropic": -60.0, "principal_values": [-83.9, -48.6, -47.5]}, {"atom": "O243", "isotope": "O-17", "isotropic": -46.3, "principal_values": [-68.0, -35.9, -35.1]}], "localised_orbitals": [{"eV": 0.54, "spin": "up", "filling": 1.0, "share_on_the_near_atoms": 0.87, "largest_shares": {"Si202": 0.58, "O265": 0.09, "O268": 0.09}}], "included_correction_for_periodic_images_eV": 0.0}, {"charge": "−1", "net_spin_moment_mu_B": 0, "atoms": [{"atom": "H283", "bonds_angstrom": {"Si217": 1.493}, "iao_charge": -0.18}, {"atom": "Si217", "bonds_angstrom": {"H283": 1.493, "O239": 1.7, "O267": 1.717, "O236": 1.735}, "bond_angles_degrees": [88.8, 90.5, 95.4, 117.3, 119.6, 122.8], "iao_charge": 1.29, "iao_charge_in_the_clean_stack": 1.85}, {"atom": "Si202", "bonds_angstrom": {"O268": 1.675, "O265": 1.694, "O243": 1.703}, "bond_angles_degrees": [96.0, 99.7, 103.4], "iao_charge": 1.15, "iao_charge_in_the_clean_stack": 1.87}], "distances_across_the_defect_angstrom": {"Si217–Si202": 2.67}, "new_bonds_angstrom": {"Si217–H283": 1.49}, "largest_move_of_a_host_atom_angstrom": {"within 5 Å": 0.62, "beyond": 0.14}, "localised_orbitals": [{"eV": 1.66, "spin": "both", "filling": 1.0, "share_on_the_near_atoms": 0.97, "largest_shares": {"Si202": 0.41, "H283": 0.17, "Si217": 0.12, "O265": 0.06}}], "included_correction_for_periodic_images_eV": 0.17}], "hydrogen's_vibrations_in_r²SCAN": {"charge": "+1", "harmonic_modes_of_its_H_with_all_other_atoms_held_per_cm": [806, 928, 1526], "their_zero_point_energy_eV": {"H": 0.202, "D": 0.143}}, "higher_forms_with_the_passivant": {"charge +3": {"r²SCAN": [{"eV_higher": 0.74, "net_spin_moment_mu_B": 0, "new_bonds_angstrom": {"Si217–O232": 1.77, "O267–H283": 0.98}}, {"eV_higher": 0.99, "net_spin_moment_mu_B": 0, "new_bonds_angstrom": {"Si217–O232": 1.77, "O239–H283": 0.98}}, {"eV_higher": 1.96, "net_spin_moment_mu_B": 0, "new_bonds_angstrom": {"Si217–O232": 1.87, "O268–H283": 0.99}}]}, "charge +1": {"r²SCAN": [{"eV_higher": 0.15, "net_spin_moment_mu_B": 0, "new_bonds_angstrom": {"Si202–H283": 1.74, "Si217–H283": 1.69}}, {"eV_higher": 0.62, "net_spin_moment_mu_B": 0, "new_bonds_angstrom": {"Si202–H283": 1.46}}, {"eV_higher": 0.89, "net_spin_moment_mu_B": 0, "new_bonds_angstrom": {"Si202–Si217": 2.61, "O243–H283": 0.99}}, {"eV_higher": 0.97, "net_spin_moment_mu_B": 0, "new_bonds_angstrom": {"Si202–Si217": 2.6, "O265–H283": 0.99}}, {"eV_higher": 1.2, "net_spin_moment_mu_B": 0, "new_bonds_angstrom": {"Si202–Si217": 2.59, "O268–H283": 0.97}}, {"eV_higher": 3.18, "net_spin_moment_mu_B": 0, "new_bonds_angstrom": {"Si217–O232": 1.88, "O243–H283": 0.98}}]}, "charge 0": {"r²SCAN": [{"eV_higher": 0.1, "net_spin_moment_mu_B": 1, "new_bonds_angstrom": {"Si202–H283": 1.46}}, {"eV_higher": 0.14, "net_spin_moment_mu_B": 1, "new_bonds_angstrom": {"Si217–H283": 1.46}}, {"eV_higher": 0.47, "net_spin_moment_mu_B": 1, "new_bonds_angstrom": {"Si202–H283": 1.46}}, {"eV_higher": 0.65, "net_spin_moment_mu_B": 1, "new_bonds_angstrom": {"Si202–H283": 1.46}}, {"eV_higher": 2.58, "net_spin_moment_mu_B": 1, "new_bonds_angstrom": {"Si217–Si219": 2.45, "O267–H283": 0.98}, "broken_bonds_angstrom": {"Si219–O267": 3.09}}]}, "charge −1": {"r²SCAN": [{"eV_higher": 0.18, "net_spin_moment_mu_B": 0, "new_bonds_angstrom": {"Si202–H283": 1.45}}, {"eV_higher": 0.52, "net_spin_moment_mu_B": 0, "new_bonds_angstrom": {"Si202–H283": 1.46}}]}}, "run_times": ["r²SCAN relaxation in our DFT code, 42 runs (281 to 283 atoms): 48 to 1,413 s each on 16 vCPUs (AMD EPYC, Intel Xeon).", "search of the defect's forms with the learned potential PET-MAD, 6 runs (281 to 283 atoms): 219 to 861 s each on 16 vCPUs (AMD EPYC, Intel Xeon).", "r²SCAN single point with a search for lower states in our DFT code, 7 runs (281 to 283 atoms): 94 to 458 s each on 16 vCPUs (AMD EPYC, Intel Xeon).", "r²SCAN rough single points on the proposed forms in our DFT code, 9 runs (281 to 283 atoms): 23 to 296 s each on 16 vCPUs (AMD EPYC, AMD EPYC 9755, Intel Xeon).", "relaxations with a learned potential, and not DFT, 19 runs (281 to 283 atoms): 5 to 17 s each on one shared H100.", "HSE06 relaxation in our DFT code (282 atoms): 221 s on 16 vCPUs (AMD EPYC).", "HSE06 single point with a search for lower states in our DFT code, 7 runs (281 to 283 atoms): 27 to 42 s each on one H200.", "HSE06 relaxation in our DFT code, 6 runs (281 to 283 atoms): 13 to 24 s each on one H200.", "HISS single point with a search for lower states in our DFT code, 4 runs (281 to 282 atoms): 47 to 69 s each on one H200.", "TASK single point with a search for lower states in our DFT code, 4 runs (281 to 282 atoms): 84 to 153 s each on 16 vCPUs (AMD EPYC).", "r²SCAN relaxation in our DFT code, 32 runs (282 atoms): 11 to 27 s each on one H100.", "r²SCAN single point with a search for lower states in our DFT code, 5 runs (282 atoms): 11 to 14 s each on one H100.", "HSE06 relaxation in our DFT code, 5 runs (282 atoms): 14 to 26 s each on one H100.", "HSE06 single point with a search for lower states in our DFT code, 5 runs (282 atoms): 33 to 37 s each on one H100.", "HISS single point with a search for lower states in our DFT code, 5 runs (282 atoms): 44 to 53 s each on one H100.", "TASK single point with a search for lower states in our DFT code, 5 runs (282 atoms): 11 to 16 s each on one H100.", "r²SCAN displacements of hydrogen in our DFT code (282 atoms): 242 s on 16 vCPUs (Intel Xeon 6975P-C)."]}